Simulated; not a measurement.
{"formula": "K3Ce2EuO6", "space_group": "C2/m", "property": "relaxed structure and formation energy", "method": {"name": "r²SCAN+U (U = 1 eV on Ce)", "program": "dft", "known_error": "On oxides and halides of Ce and uranium in our tests, it missed measured formation enthalpies by 0.04 eV per atom on average."}, "notes": ["A learned potential took the relaxation's first steps, and DFT finished it. No distortion of lower symmetry was looked for, except any that an order of spins or orbitals brings, so the crystal may be unstable against one.", "The hull is built from a list of measured and predicted phases of these elements, in the same method. Most of those were relaxed by a learned potential and then loosely by DFT, which in a few left the potential's cell as it was.", "The energies of the metals with a U, and of O₂, F₂ and Cl₂, each have a shift that is fitted to measured formation enthalpies.", "The states at the Fermi level are averaged over about 0.1 eV.", "A label such as K1 counts that element's sites, in the structure's order.", "Our list of phases has no other structure of this formula, so none was compared.", "r²SCAN puts Eu's filled 4f levels too high, which narrows the gap of a compound of divalent Eu or closes it, and its volume can be 5% too small. It also binds trivalent Eu too weakly, by about 0.6 eV for each Eu atom beyond its usual error, in our test against measurement.", "The electrons with a U may settle in several states, and this is the lowest that a search found in this cell. The moment on Ce is the spin alone, without the orbital moment, which opposes the spin and is usually larger.", "r²SCAN+U can choose the wrong magnetic order, or give one to a crystal that really has none."], "caution": "Some of these results are doubtful; see the notes after them.", "structure": {"cell": {"a": 6.269, "b": 10.858, "c": 6.547, "beta": 108.62}, "sites": [["K", "2a", 0, 0, 0], ["K", "4g", 0, 0.335, 0], ["Ce", "4h", 0, 0.1668, 0.5], ["Eu", "2d", 0, 0.5, 0.5], ["O", "4i", 0.223, 0, 0.6913], ["O", "8j", 0.2342, 0.3296, 0.6912]], "relaxed_in": "r²SCAN+U (U = 1 eV on Ce)", "before_relaxation": {"source": "a guess, made by putting other elements into another crystal's structure, and relaxing or resizing it with learned potentials", "space_group": "C2/m", "cell": {"a": 6.257, "b": 10.837, "c": 6.564, "beta": 108.56}, "sites": [["K", "2a", 0, 0, 0], ["K", "4g", 0, 0.3357, 0], ["Ce", "4h", 0, 0.1668, 0.5], ["Eu", "2d", 0, 0.5, 0.5], ["O", "4i", 0.2212, 0, 0.6909], ["O", "8j", 0.2345, 0.3286, 0.6907]]}}, "values": {"formation_energy_eV_per_atom": -2.897, "energy_above_hull_meV_per_atom": 0, "band_gap_eV": 0.0, "states_at_fermi_level_per_eV_per_atom": 1.01, "unenhanced_sommerfeld_coefficient_mJ_per_K2_per_mol_of_atoms": 2.39, "density_g_per_cm3": 5.08, "volume_Å3_per_atom": 17.6, "magnetic_order": "ferromagnetic", "kind_of_order_is_decided_in_this_method": false, "net_moment_μB_per_formula_unit": 8.0, "dimensions_of_bonding": 3, "is_polar": false, "nearest_neighbours_Å": {"Ce–O": 2.38, "Eu–O": 2.44, "K–O": 2.8}, "neighbours": {"K1": "6 O (2 at 2.80 and 4 at 2.85 Å) [KO₆ octahedron, angles 79 to 101°]", "K2": "6 O (2 at 2.81, 2 at 2.84 and 2 at 2.85 Å) [KO₆ octahedron, angles 78 to 102°]", "Ce": "6 O at 2.38 Å [CeO₆ octahedron, angles 81 to 97°]", "Eu": "6 O at 2.44 Å [EuO₆ octahedron, angles 82 to 98°]", "O1": "2 Ce at 2.38 Å, 1 Eu at 2.44 Å and 3 K (1 at 2.80 and 2 at 2.84 Å)", "O2": "2 Ce at 2.38 Å, 1 Eu at 2.44 Å and 3 K (1 at 2.81 and 2 at 2.85 Å)"}, "shortest_distances_of_other_pairs_Å": {"K–K": 3.58, "Ce–Eu": 3.62, "Ce–Ce": 3.62, "K–Eu": 3.73, "K–Ce": 3.74}, "lowest_mixture_of_other_formulas": [{"formula": "KCeO2", "space_group": "R-3m", "share_of_atoms": 0.467, "formation_energy_eV_per_atom": -2.978, "structure_is_by_analogy": true}, {"formula": "K2CeO3", "space_group": "C2/m", "share_of_atoms": 0.3, "formation_energy_eV_per_atom": -2.691, "structure_is_by_analogy": true}, {"formula": "K2Eu5O7", "space_group": "R-3m", "share_of_atoms": 0.233, "formation_energy_eV_per_atom": -2.916, "structure_is_from": "our own calculations"}], "energy_above_that_mixture_meV_per_atom": -20}, "notes_on_the_results": {"notes": ["Through its 6 O, Ce shares edges with 3 Ce and 3 Eu. Through its 6 O, Eu shares edges with 6 Ce. That count leaves out K.", "The formation energy is relative to bcc K, Ce's fitted energy, distorted bcc Eu (antiferromagnetic in r²SCAN) and O₂'s fitted energy.", "The relaxed crystal is itself among the listed phases, one built by analogy with a form of K₃SrCe₂O₆.", "Its Eu has a moment of about 6 μB, which marks it as trivalent, or nearly so. The real trivalent ion has no moment in its ground state, since its orbital moment, which is left out here, cancels its spin. r²SCAN+U also puts its one empty majority-spin 4f level at or just above the Fermi level, which closes any real gap or makes it far too narrow.", "The magnetic order is undecided, since the lowest states are too close to rank with confidence.", "Occupations of the f shells' natural orbitals, out of 1 for each spin, with U = 1 eV on Ce: Ce, majority 0.73, 0.07, 0.05 × 2, 0.02, 0.01 × 2 and minority 0.05, 0.03 × 2, 0.02, 0.01 × 2, 0.00.", "Any gap is under 0.05 eV. Its Fermi level lies less than 0.1 eV below a gap of about 1.4 eV, with 1 hole between them for every 12 atoms.", "The crystal comes out as a metal with its U, which suits insulators: a U favours moments, and an order of charges or orbitals that would open a gap can be missed."]}, "run_times": {"relaxation_and_ground_state": ["The learned potential PET-OMat, first guess at the structure, which DFT may not use (12 atoms): 8 s on 4 vCPUs (AMD EPYC).", "r²SCAN+U single point, 9 runs (12 atoms, spin-polarised): from 48 s (3×3×3 k-mesh, light settings) to 3.5 min (100 k-points, light settings) on 4 vCPUs (AMD EPYC), summing to 16 min.", "r²SCAN+U single point, 21 runs (spin-polarised): from 33 s (12 atoms, 128 k-points, light settings) to 13 min (24 atoms, 64 k-points, light settings) on 16 vCPUs (AMD EPYC), summing to 95 min.", "r²SCAN+U single point (48 atoms, 128 k-points, spin-polarised): 11 min on 32 vCPUs (AMD EPYC).", "r²SCAN+U search for the lowest filling of the orbitals, 2 runs (12 atoms, 18 k-points, spin-polarised, light settings): 33 to 46 s each on 4 vCPUs (AMD EPYC).", "r²SCAN+U relaxation (12 atoms, 192 k-points, spin-polarised, 7 steps): 4.7 min on 16 vCPUs (AMD EPYC).", "r²SCAN+U single point, with its SCF unconverged (24 atoms, 48 k-points, spin-polarised, light settings): 2.8 min on 16 vCPUs (AMD EPYC).", "r²SCAN+U single point, with its SCF unconverged (12 atoms, 3×3×3 k-mesh, spin-polarised, light settings): 89 s on 4 vCPUs (AMD EPYC).", "r²SCAN+U single point with band energies, 2 runs (12 atoms, 8×8×8 k-mesh, spin-polarised): 2.5 min (bands at 306 k-points) and 2.5 min (bands at 35 k-points) on 16 vCPUs (AMD EPYC).", "Together these used 36 vCPU-hours."]}}